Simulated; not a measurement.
{"formula": "ZnIn2SnAs4", "space_group": "I-42m", "property": "surface energy and band edges", "of": {"face": "(0 0 1)", "terminations": ["ZnSn, with 2 As at 1.43 Å beneath it as cut", "2 As, with 2 In at 1.56 Å beneath it as cut"]}, "method": {"name": "r²SCAN+rVV10 on a slab", "program": "dft"}, "notes": ["The cut breaks 5.6 Sn–As (2.62 Å) and 5.6 Zn–As (2.47 Å) bonds per nm², for the two new faces together.", "The slab's two sides differ, so its energy and stress are their means, and any pair of numbers is in the order of the terminations.", "The slab is bare and stoichiometric. A learned potential (PET-OMat) chose its cut.", "The values leave out spin–orbit coupling.", "The remaining notes are on the crystal's structure and ground state.", "The ground state's two gaps alone don't show whether spin–orbit coupling has inverted the bands.", "With spin–orbit coupling a gap in r²SCAN+rVV10 is usually too narrow, unless the bands are inverted, so it needn't be nearer the real one than the gap without."], "caution": "Some of these results are doubtful; see the notes after them.", "structure": {"cell": {"a": 5.955, "c": 11.964}, "sites": [["Zn", "2a", 0, 0, 0], ["In", "4d", 0, 0.5, 0.25], ["Sn", "2b", 0, 0, 0.5], ["As", "8i", 0.2389, 0.2389, 0.1193]], "relaxed_in": "r²SCAN+rVV10", "starting_structure": "a calculated one from the Materials Project", "slab": {"atoms": 64, "thickness_A": 23.9, "surface_cell": {"a": 8.42, "b": 8.42, "gamma": 90.0}}}, "values": {"mean_surface_energy_J_per_m2": null, "ionisation_energy_eV": null, "electron_affinity_eV": null}, "ground_state": {"method": "r²SCAN+rVV10", "program": "dft", "energy_above_hull_meV_per_atom": 6, "magnetic_order": "none"}, "notes_on_the_results": {"notes": ["As cut, the slab seems to have an electric field inside, from a polar cut or from charge that passes between its sides, and it wasn't relaxed. Another termination of this face needn't have one. Such a field tilts a slab's levels, and makes its energy depend on its thickness. So its figures are unreliable, and none is given as a value.", "The remaining notes are on the crystal's structure and ground state.", "In r²SCAN+rVV10, a gap as narrow as this crystal's is often half the real one, or less."], "on_the_method": {"known_error": "None applies, since it gives no value."}}, "run_times": {"this_property": ["The learned potential PET-OMat, first guess at the structure, which DFT may not use (8 atoms): 11 s on 4 vCPUs (Intel Xeon).", "The learned potential PET-OMat, screening and relaxations of candidate slabs, 3 runs (at most 128 atoms): from 54 s (1 face) to 3.4 min (13 faces) on 16 vCPUs (Intel Xeon), summing to 5.2 min.", "r²SCAN+rVV10 single point, 24 runs: from 15 s (16 atoms, 96 k-points) to 4.8 min (64 atoms, 40 k-points, cell with vacuum) on 16 vCPUs (AMD EPYC), summing to 28 min.", "r²SCAN+rVV10 single point, 6 runs: from 13 s (8 atoms, 128 k-points) to 50 s (16 atoms, 105 k-points) on 4 vCPUs (AMD EPYC), summing to 2.8 min.", "r²SCAN+rVV10 relaxation in a fixed cell, 8 runs (cell with vacuum): from 21 s (24 atoms, 16 k-points, 4 steps) to 2.8 min (64 atoms, 8 k-points, 7 steps) on 16 vCPUs (AMD EPYC), summing to 10 min.", "r²SCAN+rVV10 single point with band energies, 4 runs (cell with vacuum): from 45 s (32 atoms, 25 k-points, bands at 28 k-points) to 3.6 min (64 atoms, 15 k-points, bands at 18 k-points) on 16 vCPUs (AMD EPYC), summing to 8.8 min.", "r²SCAN+rVV10 single point with band energies, 2 runs (8 atoms, bands at 1 k-point): 8 s (75 k-points) and 10 s (5×5×5 k-mesh) on 4 vCPUs (AMD EPYC).", "HSE06 single point (8 atoms, 75 k-points): 17 s on 16 vCPUs (AMD EPYC).", "HSE06 single point with band energies (8 atoms, 75 k-points, bands at 3 k-points): 46 s on 16 vCPUs (AMD EPYC).", "HSE06 single point, 2 runs (24 atoms, 9 k-points, cell with vacuum): 5.0 to 12 min each on 16 vCPUs (AMD EPYC).", "HSE06 single point, 2 runs (48 atoms, 6 k-points, cell with vacuum): 31 to 45 min each on 32 vCPUs (AMD EPYC).", "Together these used 59 vCPU-hours.", "These runs were for 6 cuts of its faces together."]}}